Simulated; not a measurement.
{"formula": "Li2NiNpO6", "space_group": "P1", "property": "band gap", "method": {"name": "HSE06, without phonons or spin–orbit coupling, but for the values that name the coupling", "program": "dft", "known_error": "In our tests on 44 magnetic insulators of 3d metals, HSE06 missed the measured gap, mostly an edge of absorption, by 0.7 eV on average, and was usually too wide."}, "notes": ["HSE06 can hold up moments and open a false gap in a compound that is really a metal, as many with one d electron or a mixed valence are.", "That is with the moments along c, and is only an estimate, since a magnet's band edges may be other states in the two methods.", "Coordinates of k are in the reciprocal axes of the conventional cell.", "The remaining notes are on the crystal's structure and ground state.", "r²SCAN+U can choose the wrong magnetic order, or give one to a crystal that really has none."], "values": {"band_gap_eV": 1.7, "gap_type": "direct", "valence_top_at": "zone-boundary point k = (0.5, 0.5, 0)", "conduction_bottom_at": "zone-boundary point k = (0.5, 0.5, 0)", "least_direct_gap_eV": 1.7, "band_gap_with_spin_orbit_eV": 1.64, "sizes_of_the_largest_moments_within_atomic_spheres_μB": {"Ni": 0.95}}, "structure": {"cell": {"a": 5.082, "b": 5.114, "c": 5.394, "alpha": 61.64, "beta": 89.45, "gamma": 61.98}, "sites": [["Li", "1a", 0, 0, 0], ["Li", "1a", 0.4475, 0.0329, 0.4804], ["Ni", "1a", 0.2574, 0.4422, 0.8565], ["Np", "1a", 0.7555, 0.4461, 0.3555], ["O", "1a", 0.0405, 0.2899, 0.1175], ["O", "1a", 0.1384, 0.3029, 0.6333], ["O", "1a", 0.3743, 0.551, 0.1079], ["O", "1a", 0.5013, 0.5715, 0.6193], ["O", "1a", 0.6572, 0.9193, 0.1313], ["O", "1a", 0.8564, 0.973, 0.6059]], "relaxed_in": "r²SCAN+U (U = 2.4 eV on Ni)", "starting_structure": "a calculated one from the Alexandria database"}, "ground_state": {"method": "r²SCAN+U", "program": "dft", "energy_above_hull_meV_per_atom": 114, "band_gap_eV": 0.52, "band_gap_with_spin_orbit_eV": 0.46, "magnetic_order": "ferromagnetic"}, "notes_on_the_results": {"notes": ["Both edges belong to the majority spin.", "The gap with spin–orbit coupling is HSE06's, less the 0.06 eV that the coupling takes from the gap in r²SCAN+U on this structure.", "The coupling changes the ground state's gap by at most a third, and on average narrows its direct gaps by under a third of the least one, so the bands are taken not to be inverted by it."]}, "run_times": {"this_property": ["HSE06 single point (10 atoms, 4×4×4 k-mesh, spin-polarised): 2.6 min on 16 vCPUs (Intel Xeon)."]}}